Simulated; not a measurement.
{"step": "ZnCl* → Zn* + Cl*", "face": "Ru(0001)", "about": "Part of a network of reactions for the thermal atomic layer deposition of Ru on itself. The slab was cut from the crystal at rev-vdW-DF2's lattice (a = 2.711, c = 4.276 Å), and is 6.4 Å thick, with its lowest 50% of atoms held. In rev-vdW-DF2's tests of this slab with Cl, CO and an adatom, a finer k-mesh than the energies' moved an energy of adsorption by up to 0.01 eV (0.5%), a wider cell (where the site was the same) by 0.01 eV (0.6%), and more held layers by 0.07 eV (3.3%), where the percentages are of those energies' mean size.", "method": "Plane-wave PAW DFT in our DFT code. rev-vdW-DF2 made the structures and vibrations, from starts that learned potentials proposed, and r²SCAN+rVV10, optB88-vdW and RPBE are single points on those structures. optB88-vdW is close kin to rev-vdW-DF2, so their agreement shows little, and RPBE has no dispersion, so it binds large fragments too weakly. A star marks what is adsorbed. Each fragment is alone in its cell on a clean face, where a film that grows is crowded and rough. Energies are electronic, with no zero-point energy unless they say so. The slab is Ru64, with its lowest 32 atoms held, in a cell of 1.02 nm² by 25 Å, with a dipole correction. Its k-mesh is 2×2 shifted for structures and 3×3 shifted for energies, which are extrapolated from a Gaussian smearing of 0.2 eV. Each energy had a search for lower electronic states. rev-vdW-DF2's also tested for a magnet, and the other methods have spin only where it found one. Wavenumbers are with the slab held still, so by the reduced mass the stretch of a bond to one of its atoms is too low, by up to about half where that atom is much the lighter. Reactants and products are each at their lowest found, and apart, from runs that aren't among those timed here. Atoms count as bonded within 1.22 times the sum of their covalent radii plus 0.1 Å, and hollows of different stacking aren't told apart.", "search": "The learned potential PET-MAD began 18 scans and 40 guesses with the bonds half made, and refined the lowest, which it also tried at 24 other places. Another learned potential climbed from 32 copies of the lowest tops. DFT tried 3 of the lowest paths, and a lower one may exist. Moves between sites and conformers are taken to be faster than the step. One calculator jumped between all these structures, which is the likely cause of any warning on its trajectory's energy.", "known_errors": ["Against 15 barriers of small molecules on Ru, Rh, Ir and NiAl, derived from measurements (three are those of functionals that match molecular beams, one of them RPBE), the mean absolute error was 0.41 eV (46% of the mean size) in rev-vdW-DF2, 0.50 (55%) in r²SCAN+rVV10, 0.35 (39%) in optB88-vdW and 0.16 (18%) in RPBE. On average rev-vdW-DF2 put the 7 from the gas 0.56 eV (77%) too low, the 5 splittings on the surface 0.29 eV (31%) too low and the 3 recombinations 0.28 eV (22%) too high. In rev-vdW-DF2, 29 differences between them of over 0.2 eV (0.87 on average) were 58% off, and 86% had the right sign. So rev-vdW-DF2 missed our pass mark (0.2 eV and 25%, with differences under 50% off and 85% right in sign). RPBE met it. Trends between faces are barely tested. No measured case had a halogen, a precursor or a large ligand, or was on Mo or a silicide.", "In all 26 whole reactions that were checked against tabulated enthalpies (of metal halides, carbonyls and RuO₄), all four methods put the way from the gaseous precursor to the film too far uphill, by a mean 1.6 to 1.9 eV a molecule (47% to 57% of the mean size). Their spread doesn't show this error, and how it's shared among the steps is unknown.", "A random 162 steps were searched again on PET-MAD alone, about three times as hard and from another seed. In rev-vdW-DF2 its top was over 0.1 eV lower (about 14% of a typical barrier) in 24, and that much higher in 11. Only 10 of the lower ones were converged saddles that lead to the products, and those were at most 0.5 eV lower.", "As a test of the program alone, VASP made r²SCAN+rVV10 single points on the same structures for 1099 steps of smaller fragments without spin. Its barriers differed from our DFT code's by a mean 0.004 eV (0.6% of their mean size), and by at most 0.03."], "outcome": "The top is a saddle that was converged on DFT's forces, with a negative curvature along its mode. DFT relaxations from its two sides gave the structures before and after it. Those could stop at 0.05 eV/Å, so either may be a shelf and no true minimum.", "top_above_the_reactants_eV": {"rev-vdW-DF2": -0.01, "r²SCAN+rVV10": 0.01, "optB88-vdW": 0.0, "RPBE": 0.35, "range": "0.36 eV, of values near zero (0.02 eV without RPBE)"}, "reaction_energy_eV": {"rev-vdW-DF2": -0.64, "r²SCAN+rVV10": -0.61, "optB88-vdW": -0.55, "RPBE": -0.12, "range": "0.52 eV, 108% of their mean size (0.09 eV without RPBE)", "signs": "agree"}, "rates": {"about": "By transition-state theory, at kT/h over the highest in free energy of the top and the two sides, with no tunnelling, diffusion or count of equivalent paths. Where two fragments meet, a constant is per site, and is to be multiplied by both coverages. The adsorbate's atoms vibrate harmonically on a rigid slab, with imaginary modes and those under 50 cm⁻¹ raised to that, which understates the entropy of what is loosely bound.", "°C": [200, 300, 400], "forward": {"rev-vdW-DF2_zero_point_change_to_the_top_eV": -0.01, "rev-vdW-DF2_prefactor_over_the_top_at_300_°C_per_s": "5.4e+11", "log10_rate_constant_per_s": {"rev-vdW-DF2": [11.9, 11.9, 11.9], "r²SCAN+rVV10": [11.7, 11.7, 11.7], "optB88-vdW": [11.8, 11.8, 11.8], "RPBE": [8.0, 8.7, 9.2], "range": [3.9, 3.2, 2.7], "range_without_RPBE": [0.2, 0.2, 0.2]}}, "backward": {"rev-vdW-DF2_zero_point_change_to_the_top_eV": -0.01, "rev-vdW-DF2_prefactor_over_the_top_at_300_°C_per_s": "5.0e+12", "log10_rate_constant_per_s": {"rev-vdW-DF2": [6.1, 7.3, 8.1], "r²SCAN+rVV10": [6.2, 7.4, 8.2], "optB88-vdW": [6.9, 7.9, 8.7], "RPBE": [7.7, 8.6, 9.2], "range": [1.6, 1.3, 1.1], "range_without_RPBE": [0.8, 0.6, 0.6]}}}, "in_rev-vdW-DF2": {"apart": {"ZnCl*": "Zn to 3 Ru", "Zn*": "Zn to 3 Ru", "Cl*": "Cl to 3 Ru"}, "along_the_path": {"before": {"eV_against_the_top_on_the_structures_mesh": -0.01, "parting_Zn1–Cl2_Å": 2.51, "bonded": "Zn to 3 Ru; Cl to 1 Ru"}, "top": {"eV_against_the_top_on_the_structures_mesh": 0.0, "parting_Zn1–Cl2_Å": 2.46, "bonded": "Zn to 3 Ru; Cl to 1 Ru"}, "after": {"eV_against_the_top_on_the_structures_mesh": -0.49, "parting_Zn1–Cl2_Å": 3.56, "bonded": "Zn to 3 Ru; Cl to 3 Ru"}}, "at_the_top": {"bonds_to_the_slab_Å": {"Zn1–Ru(s)": [2.55, 2.55, 2.99], "Cl2–Ru(s)": [2.45]}, "own_bonds_Å": {"Zn1–Cl2": 2.46}, "bader_charge_e": -0.12, "bader_charges_e": {"Zn1": 0.4, "Cl2": -0.52}, "work_function_eV": {"clean": 5.3, "with_it": 5.07}, "d_band_centre_of_the_bonded_atoms_when_clean_eV": -1.46, "largest_move_of_a_slab_atom_Å": 0.08, "wavenumbers_cm-1": "24i 30 88 117 166 226", "structure_Å": "Zn1 0.00 0.00 2.08; Cl2 2.09 -1.22 2.50; Ru(s) -0.59 -1.31 -0.02; Ru(s) -1.88 1.08 0.03; Ru(s) 0.84 1.17 -0.02; Ru(s) 2.18 -1.26 0.04"}}, "run_times": ["a search for a fragment's poses with the learned potential PET-MAD (66 atoms): 200 s on 16 vCPUs (Intel Xeon).", "a search for a step's saddles with the learned potential PET-MAD (66 atoms): 339 s on 16 vCPUs (Intel Xeon).", "rev-vdW-DF2 search for a saddle and its ends in our DFT code, with the learned potential PET-MAD choosing the steps, 2 runs (66 atoms): 1,225 to 2,522 s each on 16 vCPUs (Intel Xeon).", "rev-vdW-DF2 relaxation of a slab in our DFT code (64 atoms): 29 s on 16 vCPUs (AMD EPYC).", "rev-vdW-DF2 single point on a slab in our DFT code, with a search for lower electronic states, 3 runs (64 to 66 atoms): 18 to 604 s each on 16 vCPUs (AMD EPYC, Intel Xeon).", "r²SCAN+rVV10 single point on a slab in our DFT code, with a search for lower electronic states, 2 runs (64 to 66 atoms): 115 to 317 s each on 16 vCPUs (AMD EPYC, Intel Xeon).", "optB88-vdW single point on a slab in our DFT code, with a search for lower electronic states, 2 runs (64 to 66 atoms): 35 to 48 s each on 16 vCPUs (AMD EPYC).", "RPBE single point on a slab in our DFT code, with a search for lower electronic states, 2 runs (64 to 66 atoms): 31 to 35 s each on 16 vCPUs (AMD EPYC).", "searches for saddles and their ends with a learned potential, and not DFT (66 atoms): 14 s on one shared H100.", "rev-vdW-DF2 force constants of an adsorbate by finite differences in our DFT code (66 atoms): 450 s on 16 vCPUs (Intel Xeon)."]}